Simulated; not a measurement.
{"formula": "BaAg2Sn2", "space_group": "I4/mmm", "property": "plasma frequency and Fermi velocity", "method": {"name": "r²SCAN", "program": "The DFT code and BoltzTraP2 26.3.1", "known_error": "In our tests on 28 metals, its plasma frequencies missed the measured ones by 13% in the median and were mostly too high, most of all in the magnets Fe and FeSn, at 1.7 and 2.6 times the measured."}, "notes": ["BoltzTraP2 interpolated the bands from 153 irreducible k-points. The sums over the Fermi surface are at 300 K, without spin–orbit coupling. The plasma frequency is Drude's, unscreened. All electrons are taken to have one mean free path λ, which isn't calculated. Correlations that make electrons heavier are left out."], "caution": "The crystal's structure or ground state is in some doubt; see the notes after the results.", "structure": {"cell": {"a": 4.848, "c": 11.505}, "sites": [["Ba", "2a", 0, 0, 0], ["Ag", "4d", 0, 0.5, 0.25], ["Sn", "4e", 0, 0, 0.3746]], "relaxed_in": "r²SCAN", "starting_structure": "a measured one from the Crystallography Open Database"}, "values": {"plasma_frequency_eV": 5.18, "rms_fermi_velocity_1e5_m_per_s": 8.88, "resistivity_times_mean_free_path_1e-16_ohm_m2": 16.7, "lowest_plasma_frequency_eV": 4.66, "highest_plasma_frequency_eV": 6.08, "resistivity_times_mean_free_path_along_best_axis_1e-16_ohm_m2": 13.3, "resistivity_times_mean_free_path_along_worst_axis_1e-16_ohm_m2": 19.1}, "ground_state": {"method": "r²SCAN", "program": "dft", "energy_above_hull_meV_per_atom": 0, "magnetic_order": "none"}, "notes_on_the_results": {"notes": ["The plasma frequency is 4.66 eV in the ab plane and 6.08 along c, with a root mean square of 5.18.", "The resistivity times λ is 19.1 × 10⁻¹⁶ Ω m² in the ab plane and 13.3 along c, with a harmonic mean of 16.7.", "The remaining notes are on the crystal's structure and ground state.", "Learned potentials relaxed some other structures of this formula and put them higher, and DFT didn't calculate them, so one may still be lower."]}, "run_times": {"this_property": ["r²SCAN single point with band energies, 2 runs (5 atoms, 400 k-points): 11 s (bands at 60 k-points) and 16 s (bands at 153 k-points) on 4 vCPUs (AMD EPYC).", "r²SCAN single point with band energies (5 atoms, 400 k-points, bands at 320 k-points): 11 s on 16 vCPUs (Intel Xeon).", "BoltzTraP2, band interpolation and Boltzmann transport, 2 runs (5 atoms, 3 bands): 7 s (60 irreducible k-points) and 8 s (153 irreducible k-points) on 4 vCPUs (AMD EPYC).", "Together these used 5.7 vCPU-minutes."]}}